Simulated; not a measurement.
{"reaction": "LiEt → LiH + C2H4", "what": "β-Hydride elimination from Et in ethyllithium, in the gas", "ligands": {"Et": "ethyl"}, "about": "Each species is calculated as one uncharged molecule in vacuum, in its lowest form found, whatever its form in a real solid, liquid or vapour. Molecules are chosen to fill series, and some have never been made.", "series": ["β-Hydride elimination from Et in MEt, in the gas", "β-Hydride elimination from X in LiX, in the gas"], "method": {"program": "The DFT code, in Gaussian basis sets, with all electrons and scalar relativity (X2C).", "structures": "Shapes, conformers and spins were searched with the learned potential OrbMol-v2. The lowest few of each spin were then relaxed in PBE0-D3(BJ), which also gave the harmonic vibrations. That used x2c-TZVPPall on C and H, and the energies' basis on other atoms.", "energies": "Single points on those structures, each with a search for lower electronic states, in x2c-TZVPPall (quadruple zeta from K on) with added diffuse functions, and with no counterpoise correction. Open shells are unrestricted, and so is a singlet where that lowers it. Each species has the spin that is lowest in ωB97M-V, which is the main method. ωB97M(2) is a double hybrid.", "CCSD(T)": "On restricted Hartree–Fock orbitals, in x2c-TZVPPall, plus MP2's change on going to x2c-QZVPPall with added diffuse functions. Hf to Hg instead have cc-pwCVTZ-PP and cc-pwCVQZ-PP, with core potentials. The valence is correlated, with any shells just under it, and the rest is frozen. It isn't extrapolated to a complete basis.", "thermal_terms": "An ideal gas at 1 bar, of rigid rotors with PBE0-D3(BJ)'s unscaled harmonic vibrations. The entropy of modes under about 100 cm⁻¹ is damped by Grimme's formula. Only one conformer counts, so entropies and free energies of floppy molecules are rough. All the methods share these terms, and the spin–orbit shift.", "charges_and_bond_orders": "Intrinsic charges and spin populations come from the DFT code's own form of intrinsic atomic orbitals, and bond orders are Wiberg–Mayer indices in similar orbitals.", "spin_orbit_coupling": "Only degenerate radicals' first-order lowering is counted, from their PBE0 orbitals, or for a free atom from the DFT code's built-in PBE atom."}, "check_against_measurements": "This kind of step is unchecked, as the check had no such case. On 16 measured enthalpies of reductive elimination (of H2, CH4, SiH4 or a halogen, mostly from groups 13 and 14), ωB97M-V is off by a mean of 11 kJ/mol (3.7%), and passes the marks that were set beforehand.", "check_of_the_search": "Of 139 random reactions that were searched again, with 2.5 times the effort and other random starts, 0 of 263 species and 2 of 32 saddles came out over 4 kJ/mol lower. The largest fall in a barrier was 41 kJ/mol (13%). The reaction enthalpies moved by a mean of 0.1 kJ/mol (0.04%). That leaves out 1 whose repeat hadn't ended.", "products_less_reactants": {"enthalpy_at_298_K_kJ_per_mol": {"ωB97M-V": 80.5, "PBE0-D3(BJ)": 95.5, "r²SCAN-D4": 86.4, "ωB97M(2)": 83.1, "CCSD(T)": 80.5}, "agreement": "The 5 values agree on its sign. They span 15 kJ/mol, or 19% of ωB97M-V's.", "its_parts_kJ_per_mol": {"ωB97M-V electronic energy": 97.5, "spin–orbit shift": 0.0, "PBE0-D3(BJ) zero-point energy": -21.5, "heating to 298 K": 4.5}, "PBE0-D3(BJ)_entropy_at_298_K_J_per_mol_K": 117, "ωB97M-V_Gibbs_energy_at_1_bar_kJ_per_mol": {"298 K": 46, "500 K": 22, "700 K": -2}, "D3(BJ)_dispersion's_part_of_PBE0's_value_kJ_per_mol": 3.5}, "barrier": {"path": "One step, in the reactant's spin, in which a hydrogen moves from the ligand's β carbon to the centre, through a four-membered ring. No other mechanism was searched, and one may be faster.", "search": "It's the lowest found in 16 tries with the learned potential OrbMol-v2, refined in PBE0-D3(BJ). It was followed downhill to both sides in PBE0-D3(BJ) too.", "check_against_measurements": "This reaction counts as unchecked, as the check had too few cases like it. A check on 9 measured activation energies (of β-hydride elimination from alkyls of B, Al and Ga, and of the decay of SiH4, Si2H6 and GeH4) missed its marks, as only 5 gave a saddle in PBE0. With ωB97M-V added for such saddles, 9 of the same cases give one, and ωB97M-V is off by a mean of 10 kJ/mol (6.3%), and most on Si2H6, whose saddle lies under its products. Its changes between like molecules are 83% off, and too few are clear for a verdict.", "notes": ["In enthalpy the saddle lies below the separate products, so parting those takes more than this barrier."], "from_the_separate_reactants_to_the_saddle_without_tunnelling": {"enthalpy_at_298_K_kJ_per_mol": {"ωB97M-V": 74.3, "PBE0-D3(BJ)": 67.0, "r²SCAN-D4": 57.5, "ωB97M(2)": 78.9, "CCSD(T)": 77.0}, "agreement": "The 5 values agree on its sign. They span 21 kJ/mol, or 29% of ωB97M-V's.", "its_parts_kJ_per_mol": {"ωB97M-V electronic energy": 88.3, "spin–orbit shift": 0.0, "PBE0-D3(BJ) zero-point energy": -12.5, "heating to 298 K": -1.5}, "PBE0-D3(BJ)_entropy_at_298_K_J_per_mol_K": -13, "ωB97M-V_Gibbs_energy_at_1_bar_kJ_per_mol": {"298 K": 78, "500 K": 81, "700 K": 83}, "D3(BJ)_dispersion's_part_of_PBE0's_value_kJ_per_mol": -0.3}, "saddle_in_PBE0-D3(BJ)": {"imaginary_wavenumber_cm⁻¹": 501, "breaking": [{"bond": "C–H", "length_Å": 1.937, "order": 0.32}, {"bond": "Li–C", "length_Å": 2.086, "order": 0.07}], "forming": [{"bond": "Li–H", "length_Å": 1.61, "order": 0.19}], "moving_hydrogen's_intrinsic_charge_e": -0.54, "centre's_intrinsic_charge_e": 0.87, "atoms_Å": "Li 0.000 0.000 0.000; C 1.361 0.859 -1.416; C 1.305 1.605 -0.267; H 0.226 -0.710 -1.427; H 2.172 0.168 -1.598; H 0.818 1.153 -2.304; H 0.651 2.467 -0.192; H 2.031 1.464 0.526"}}, "rates": {"method": "Transition-state theory for this one path, with no tunnelling or recrossing. It's capped where the step or its reverse would outrun the collisions of hard spheres 5 Å across. It's the forward rate alone, in the high-pressure limit, so a small molecule at a reactor's pressure can be far slower, and a surface far faster. The rates aren't checked against measurements, and an error of 10 kJ/mol changes one 8-fold at 300 °C. The methods share their entropies, whose error can be tenfold too, and isn't in the spread.", "200 °C": {"log10_of_the_rate_per_s": {"ωB97M-V": 4.1, "PBE0-D3(BJ)": 4.9, "r²SCAN-D4": 6.0, "ωB97M(2)": 3.6, "CCSD(T)": 3.8}, "spread_across_methods_in_powers_of_ten": 2.4, "in_ωB97M-V": {"set_by": "the saddle", "ΔH_kJ_per_mol": 74, "log10_of_the_prefactor_of_exp(−ΔH/RT)_per_s": 12.3}}, "300 °C": {"log10_of_the_rate_per_s": {"ωB97M-V": 5.6, "PBE0-D3(BJ)": 6.3, "r²SCAN-D4": 7.2, "ωB97M(2)": 5.2, "CCSD(T)": 5.4}, "spread_across_methods_in_powers_of_ten": 2.0, "in_ωB97M-V": {"set_by": "the saddle", "ΔH_kJ_per_mol": 74, "log10_of_the_prefactor_of_exp(−ΔH/RT)_per_s": 12.4}}, "400 °C": {"log10_of_the_rate_per_s": {"ωB97M-V": 6.7, "PBE0-D3(BJ)": 7.3, "r²SCAN-D4": 8.0, "ωB97M(2)": 6.4, "CCSD(T)": 6.5}, "spread_across_methods_in_powers_of_ten": 1.7, "in_ωB97M-V": {"set_by": "the saddle", "ΔH_kJ_per_mol": 74, "log10_of_the_prefactor_of_exp(−ΔH/RT)_per_s": 12.5}}}, "species": [{"species": "LiEt", "name": "ethyllithium", "formula": "C2H5Li", "spin": "singlet", "starts_relaxed": {"by the learned potential": 16, "by DFT, until clearly higher": 3}, "in_PBE0-D3(BJ)": {"bonds_to_the_centre": [{"ligand": "Et", "count": 1, "distances_Å": {"Li–C": 1.981}, "bond_order": 0.46, "relaxed_force_constant_N_per_m": 104, "ligand's_intrinsic_charge_e": -0.75}], "centre's_charge_e": {"intrinsic": 0.75, "Bader": 0.89}, "dipole_moment_D": 5.74, "highest_filled_level_eV": -4.6, "orbital_gap_eV": 3.46, "zero_point_energy_kJ_per_mol": 164.1, "entropy_at_298_K_J_per_mol_K": 273, "strongest_harmonic_infrared_bands_[cm⁻¹,km/mol]": [[175, 104], [441, 116], [2962, 79], [2977, 116], [3060, 70]], "atoms_Å": "Li 0.000 0.000 0.000; C 0.833 0.674 -2.816; C 0.650 1.237 -1.404; H -0.104 0.273 -3.221; H 1.550 -0.154 -2.837; H 1.194 1.409 -3.551; H -0.033 2.098 -1.454; H 1.604 1.673 -1.072"}}, {"species": "LiH", "name": "lithium hydride", "formula": "HLi", "spin": "singlet", "starts_relaxed": {"by the learned potential": 8, "by DFT, until clearly higher": 1}, "in_PBE0-D3(BJ)": {"bonds_to_the_centre": [{"ligand": "H", "count": 1, "distances_Å": {"Li–H": 1.6}, "bond_order": 0.64, "relaxed_force_constant_N_per_m": 103, "ligand's_intrinsic_charge_e": -0.62}], "centre's_charge_e": {"intrinsic": 0.62, "Bader": 0.89}, "dipole_moment_D": 5.76, "highest_filled_level_eV": -5.44, "orbital_gap_eV": 4.33, "zero_point_energy_kJ_per_mol": 8.4, "entropy_at_298_K_J_per_mol_K": 171, "strongest_harmonic_infrared_bands_[cm⁻¹,km/mol]": [[1406, 159]], "atoms_Å": "Li 0.000 0.000 0.000; H -1.571 -0.214 -0.213"}}, {"species": "C2H4", "name": "ethylene", "formula": "C2H4", "smiles": "C=C", "spin": "singlet"}], "run_times": ["search over shapes, conformers and spins, with the learned potential OrbMol-v2, 3 runs (2 to 8 atoms): 12 to 18 s each on 4 vCPUs (AMD EPYC).", "PBE0-D3(BJ) relaxations and vibrations, in the DFT code, 3 runs (2 to 8 atoms): 7 to 38 s each on 4 vCPUs (AMD EPYC).", "single points in four functionals, with PBE0's charges and bond orders, in the DFT code, 4 runs (2 to 8 atoms): 17 to 55 s each on 4 vCPUs (AMD EPYC).", "CCSD(T) in a triple-zeta basis, and MP2 in a quadruple-zeta one, in the DFT code, 2 runs (8 atoms): 11 to 14 s each on 8 vCPUs (AMD EPYC).", "CCSD(T) in a triple-zeta basis, and MP2 in a quadruple-zeta one, in the DFT code, 2 runs (2 to 6 atoms): 4 to 5 s each on 4 vCPUs (AMD EPYC).", "search for the saddle point, with the learned potential OrbMol-v2 (8 atoms): 54 s on 4 vCPUs (AMD EPYC).", "PBE0-D3(BJ) saddle search and vibrations, in the DFT code (8 atoms): 49 s on 4 vCPUs (AMD EPYC)."]}